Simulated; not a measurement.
{"formula": "ScGaO3", "space_group": "C2/c", "property": "relaxed structure and formation energy", "method": {"name": "r²SCAN", "program": "dft", "known_error": "On oxides and halides in our tests, it missed measured formation enthalpies by 0.07 eV per atom and volumes by 1% on average. Its competing phases and elements may have used any of our builds. Put on one zero, their energies agreed within 0.13 meV per atom in nine of ten, but about one magnetic run in fifty ended in another state."}, "notes": ["A learned potential took the relaxation's first steps, and DFT finished it. No distortion of lower symmetry was looked for, except any that an order of spins or orbitals brings, so the crystal may be unstable against one.", "The hull is built from a list of measured and predicted phases of these elements, in the same method. Most of those were relaxed by a learned potential and then loosely by DFT, which in a few left the potential's cell as it was.", "In our tests the cohesive energies of 22 transition metals missed by 0.4 eV per atom on average, and a compound carries its elements' errors in proportion.", "A label such as Sc1 counts that element's sites, in the structure's order.", "The formation energy is relative to hcp Sc (ferromagnetic in r²SCAN, unlike the real metal; the moments lower that metal by about 40 meV per Sc atom), α-Ga and O₂ molecules.", "The gap in r²SCAN is typically 20 to 30% too narrow, by our tests."], "structure": {"cell": {"a": 9.752, "b": 9.09, "c": 5.386, "beta": 100.1}, "sites": [["Sc", "4e", 0, 0.0962, 0.25], ["Sc", "4e", 0, 0.7188, 0.25], ["Ga", "8f", 0.1953, 0.4077, 0.3], ["O", "8f", 0.1113, 0.0919, 0.6245], ["O", "8f", 0.1133, 0.2547, 0.1121], ["O", "8f", 0.138, 0.4244, 0.6116]], "relaxed_in": "r²SCAN", "before_relaxation": {"source": "a calculated one from the Alexandria database", "space_group": "C2/c", "cell": {"a": 9.861, "b": 9.191, "c": 5.437, "beta": 100.14}, "sites": [["Sc", "4e", 0, 0.0969, 0.25], ["Sc", "4e", 0, 0.7189, 0.25], ["Ga", "8f", 0.1952, 0.4077, 0.3007], ["O", "8f", 0.1109, 0.0918, 0.6243], ["O", "8f", 0.1123, 0.2552, 0.1121], ["O", "8f", 0.1382, 0.4237, 0.6135]]}}, "values": {"formation_energy_eV_per_atom": -2.966, "energy_above_hull_meV_per_atom": 7, "cohesive_energy_eV_per_atom": 6.04, "band_gap_eV": 4.19, "gap_is_direct": false, "least_direct_gap_eV": 4.31, "density_g_per_cm3": 4.6, "volume_Å3_per_atom": 11.75, "magnetic_order": "none", "dimensions_of_bonding": 3, "is_polar": false, "nearest_neighbours_Å": {"Ga–O": 1.82, "Sc–O": 2.03}, "neighbours": {"Sc1": "6 O (2 at 2.03, 2 at 2.12 and 2 at 2.19 Å) [ScO₆ octahedron, angles 78 to 98°]", "Sc2": "6 O (2 at 2.08, 2 at 2.10 and 2 at 2.20 Å) [ScO₆ octahedron, angles 77 to 103°]", "Ga": "4 O (1 at 1.82, 2 at 1.86 and 1 at 1.87 Å) [GaO₄ tetrahedron, angles 105 to 117°]", "O1": "1 Ga at 1.86 Å and 3 Sc (1 at 2.12, 1 at 2.19 and 1 at 2.20 Å)", "O2": "1 Ga at 1.82 Å and 2 Sc at 2.03 and 2.08 Å", "O3": "2 Ga at 1.86 and 1.87 Å (117° apart) and 1 Sc at 2.10 Å"}, "shortest_distances_of_other_pairs_Å": {"Ga–Ga": 3.17, "Sc–Sc": 3.17, "Sc–Ga": 3.39}, "lowest_mixture_of_other_formulas": [{"formula": "Ga2O3", "space_group": "C2/m", "share_of_atoms": 0.5, "formation_energy_eV_per_atom": -2.087, "structure_is_from": "the Materials Project"}, {"formula": "Sc2O3", "space_group": "Ia-3", "share_of_atoms": 0.5, "formation_energy_eV_per_atom": -3.857, "structure_is_from": "the Materials Project"}], "energy_above_that_mixture_meV_per_atom": 6}, "notes_on_the_results": {"notes": ["Through its 6 O, Sc1 shares edges with 5 Sc, and corners with 6 Ga. Through its 6 O, Sc2 shares edges with 3 Sc, and corners with 8 Ga. Through its 4 O, Ga shares corners with 7 Sc and 2 Ga (Ga–O–Ga 117°).", "The crystal lies 7 meV per atom above another structure of this formula, one from the Materials Project in space group P6_3cm. That structure has a formation energy of −2.973 eV per atom and 10.9 Å³ per atom, and is listed with 30 atoms in its primitive cell. On its own mesh of k-points, that structure's gap is 3.9 eV in r²SCAN.", "No moments survive from a start with parallel spins.", "The band gap is indirect, from the zone-boundary point k = (1, 0, 0) to Γ. The least direct gap lies at Γ. Here k is in the reciprocal axes of the conventional cell."]}, "run_times": {"relaxation_and_ground_state": ["The learned potential PET-MAD, first guess at the structure, which DFT may not use (20 atoms): 14 s on 4 vCPUs (AMD EPYC).", "r²SCAN single point (20 atoms, 48 k-points, spin-polarised): 14 s on 4 vCPUs (AMD EPYC).", "r²SCAN single point (20 atoms, 180 k-points): 9 s on 16 vCPUs (AMD EPYC).", "r²SCAN relaxation (20 atoms, 48 k-points, 4 steps): 7 s on 16 vCPUs (AMD EPYC).", "r²SCAN single point with band energies (20 atoms, 48 k-points, bands at 106 k-points): 11 s on 16 vCPUs (AMD EPYC).", "r²SCAN single point with band energies (20 atoms, 48 k-points, bands at 18 k-points): 14 s on 4 vCPUs (AMD EPYC).", "Together these used 10 vCPU-minutes."]}}